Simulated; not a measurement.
{"property": "binding energies and charge levels of a defect pair", "host": "bixbyite In₂O₃", "formula": "In2O3", "space_group": "Ia-3", "defect": "Mo on a site of In next to an interstitial F", "symbol": "Mo_In–F_i", "method": "The defects' values and the gaps are calculated by DFT, and not measured. The main ones are the hybrid HSE06's, with PBE0's and r²SCAN's beside them where those were obtained. The program is the DFT code, a plane-wave PAW code, at 420 eV, with one mean-value k-point in each supercell. In every functional the cell is held at r²SCAN's lattice, and the host's sites and the distances between them are r²SCAN's. At each charge r²SCAN relaxed many starts in the small cell (sites, bonds made or broken, spins and random moves), and the best of those in the main cell. HSE06 then relaxed the best few at the charges that might be stable, with further starts where a carrier might settle on one atom. PBE0, whose gap is wider, relaxed HSE06's lowest states again. Charged cells have Kumagai and Oba's correction (Phys. Rev. B 89, 195205), by our own code, with the static permittivity. Band edges are the perfect crystal's in the same functional, a hybrid's from a coarse mesh plus r²SCAN's change to a fine one, and they aren't shifted to the measured gap. As a check of the size, r²SCAN's lowest structures were relaxed again in the large cell. There is no spin–orbit coupling, dispersion term or vibrational energy. Each run's spin is collinear and fixed. Open shells with no net spin were tried only on dangling bonds in a covalent crystal, or where some moments had turned over by themselves. Holes on separate anions were mostly tried only with parallel spins, so their net spin is undecided.", "known_error": "Against 60 measured levels of pairs, most of them in Si and none a deep one in an oxide, this method's HSE06 missed by 0.09 eV on average and by at most 0.42, so close levels or spins may be in the wrong order, and 14 of the 60 came out metastable or at or beyond a band's edge. Against 18 measured binding energies HSE06 missed by 0.21 eV on average and by at most 0.74, nearly always binding too strongly. Other functionals' values weren't checked against measurements. Levels in wide-gap oxides and nitrides are probably less sure, since they move with the share of exact exchange. The large cell moved about 95% of r²SCAN's levels and bindings by 0.09 eV or less, though it tends to move a layered host's further. Searching 61 defects again, with three times the random moves, found a lower state in HSE06 for 5 of them, by 0.2 to 0.5 eV, and at 7 of 183 stable charges.", "definitions": "The two parts are nearest neighbours of their kinds of site, and an interstitial lies beside its partner or on an atom beside it. A binding energy is the separate parts' energy less the pair's, so it's positive where they attract. At a fixed charge the parts share it in the cheapest way that their counted states allow, which may leave a hole (h⁺) or an electron (e⁻) to the crystal. At a given Fermi level each has its own stable charge, and electrons come and go at that level. A neutral defect is the lowest of its neutral state and its charged ones with their carriers given to the crystal, at the band's edge or self-trapped. Each charge has the lowest sites, shape and spin that were found for it, so a level may join states on unlike sites. Levels are thermodynamic. Stable charges, structures and unlabelled values are HSE06's. A level at or just beyond an edge is of a localised state, and may lie inside the real gap, above all where HSE06's is too narrow. Another functional's values are for the same charges, from its own valence band, and may lie outside its own gap. They're left out where no such state was obtained in it, or its lowest isn't counted. A state isn't counted if a carrier has over 30% of its weight spread on the far half of the atoms, so shallow, hydrogen-like levels are missing, and such a donor or acceptor shows as charged across the gap. Nor is one in which the host breaks down at an extreme charge, by joining its anions with more holes than the parts bring or by further atoms leaving their sites, though most that have a milder charge's shape do count, as do most pairs with v_O at +2. Such states weren't searched in full. A state's energy is its cell's less the perfect cell's, with its electrons exchanged at the valence band's top and no reservoir for its atoms. Its nearest atoms are in Å from its middle. An atom's moment is the spin in its share of the cell, which can be a neighbour's dangling bond's. A small v is a vacancy.", "notes_with_values_in_HSE06_unless_they_name_another_method": ["Some of these results are doubtful; see the notes after them."], "band_gap_eV": {"HSE06": 2.6, "PBE0": 3.3, "r2SCAN": 1.66}, "binding_energies": {"at_fixed_charge": [{"reaction": "Mo_In(+3) + F_i(-1) → Mo_In–F_i(+2)", "binding_eV": {"HSE06": 1.18, "PBE0": 1.18, "r2SCAN": 1.24, "r2SCAN_in_the_large_cell": 1.25}}, {"reaction": "Mo_In(+2) + F_i(-1) → Mo_In–F_i(+1)", "binding_eV": {"HSE06": 0.96, "PBE0": 0.96, "r2SCAN": 0.97, "r2SCAN_in_the_large_cell": 0.98}}, {"reaction": "Mo_In(+1) + F_i(-1) → Mo_In–F_i(0)", "binding_eV": {"HSE06": 0.71, "PBE0": 0.71, "r2SCAN": 0.69, "r2SCAN_in_the_large_cell": 0.7}}], "by_fermi_level_in_HSE06": [{"fermi_level": "the host's own trapped hole's", "reaction": "Mo_In(+3) + F_i(+1) + 2 e⁻ → Mo_In–F_i(+2)", "binding_eV": {"HSE06": 0.17}}, {"fermi_level": "mid-gap", "reaction": "Mo_In(+3) + F_i(-1) → Mo_In–F_i(+2)", "binding_eV": {"HSE06": 1.18}}, {"fermi_level": "the conduction band's bottom", "reaction": "Mo_In(+1) + F_i(-1) → Mo_In–F_i(0)", "binding_eV": {"HSE06": 0.71}}], "between_neutral_defects_in_HSE06": {"binding_eV": {"HSE06": 2.33}, "with_their_carriers_in_the_crystal": ["Mo_In(+1)"]}}, "stable_charges_in_HSE06": [2, 1, 0], "charge_transition_levels": [{"transition": "(+2/+1)", "above_valence_band_eV": {"HSE06": 1.84, "PBE0": 2.21, "r2SCAN": 1.34, "r2SCAN_in_the_large_cell": 1.36}, "below_conduction_band_in_HSE06_eV": 0.76}, {"transition": "(+1/0)", "above_valence_band_eV": {"HSE06": 2.56, "PBE0": 2.93, "r2SCAN": 1.98, "r2SCAN_in_the_large_cell": 1.99}, "below_conduction_band_in_HSE06_eV": 0.05}], "parts_alone": {"Mo_In": {"stable_charges_in_HSE06": [3, 2, 1], "charge_transition_levels": [{"transition": "(+3/+2)", "above_valence_band_eV": {"HSE06": 1.62, "PBE0": 1.98, "r2SCAN": 1.06, "r2SCAN_in_the_large_cell": 1.08}, "below_conduction_band_in_HSE06_eV": 0.99}, {"transition": "(+2/+1)", "above_valence_band_eV": {"HSE06": 2.31, "PBE0": 2.69, "r2SCAN": 1.7, "r2SCAN_in_the_large_cell": 1.71}, "below_conduction_band_in_HSE06_eV": 0.29}]}, "F_i": {"stable_charges_in_HSE06": [1, 0, -1], "charge_transition_levels": [{"transition": "(+1/0)", "above_valence_band_eV": {"HSE06": 0.24, "PBE0": 0.61}, "below_conduction_band_in_HSE06_eV": 2.36}, {"transition": "(0/-1)", "above_valence_band_eV": {"HSE06": 0.99, "PBE0": 1.37, "r2SCAN": 0.29, "r2SCAN_in_the_large_cell": 0.3}, "below_conduction_band_in_HSE06_eV": 1.61}]}}, "states": [{"method": "HSE06", "charge": 2, "stable_for_fermi_levels_eV": [0.0, 1.84], "net_spin_μB": 0, "structure": "One O lies between the sites, with 1 Mo at 1.70 Å, 1 F at 2.33 Å, 2 In at 2.34 to 2.99 Å and 7 O at 2.53 to 3.00 Å. One F lies between the sites, with 3 In at 2.08 to 2.29 Å and 5 O at 2.33 to 2.65 Å. One Mo lies on a 6-fold site of In, with 6 O at 1.70 to 2.19 Å. A 4-fold site of O is empty, 1.40 Å from the O, 1.01 Å from the F and 2.39 Å from the Mo.", "energy_eV": {"HSE06": -168.502}, "of_which_Kumagai_Oba_correction_eV": 0.668, "nearest_atoms": ["O -0.81 0.25 0.28", "F 1.00 0.64 -1.13", "Mo -0.61 -1.13 1.25", "O -1.75 -0.56 2.53", "O -1.86 -2.13 0.37", "O 0.31 -2.34 2.63", "In 1.99 -1.17 -1.43", "O 0.73 -2.23 0.06", "In -0.76 1.87 -1.40", "O 0.83 0.20 2.21", "In 1.88 1.45 0.81", "O 2.92 0.31 -2.79", "O 0.87 2.64 -2.78", "O 3.19 -0.15 0.05", "O 0.48 2.95 0.04", "O -1.80 0.25 -2.32", "O -2.33 2.65 -0.04"], "next_state_found": {"method": "HSE06", "higher_by_eV": {"HSE06": 0.04}, "net_spin_μB": 0, "structure": "One Mo lies on a 6-fold site of In, with 6 O at 1.81 to 2.19 Å and 1 F at 2.12 Å. One F lies between the sites, with 1 Mo at 2.12 Å, 2 In at 2.22 to 2.33 Å and 6 O at 2.27 to 2.86 Å. Those two atoms are 2.12 Å apart. Of the host's other atoms, these have drawn apart: O–In from 2.21 to 3.03 Å."}}, {"method": "HSE06", "charge": 1, "stable_for_fermi_levels_eV": [1.84, 2.56], "net_spin_μB": 1, "structure": "One Mo lies on a 6-fold site of In, with 6 O at 1.85 to 2.17 Å and 1 F at 2.07 Å. One F lies between the sites, with 1 Mo at 2.07 Å, 2 In at 2.21 to 2.36 Å and 6 O at 2.30 to 2.82 Å. Those two atoms are 2.07 Å apart. Of the host's other atoms, these have drawn apart: O–In from 2.21 to 3.08 Å. Its largest moments, in μB, are 0.82 on Mo.", "energy_eV": {"HSE06": -166.663}, "of_which_Kumagai_Oba_correction_eV": 0.201, "nearest_atoms": ["Mo 0.62 -0.76 -0.32", "F -0.62 0.76 0.32", "O -0.49 -0.36 -1.75", "O -0.73 -1.75 0.67", "O 1.50 0.30 1.09", "O 1.40 -2.08 -1.77", "O 1.85 -2.18 0.76", "O 1.88 0.57 -1.49", "In -2.30 1.85 -0.61", "In 0.26 2.06 2.10", "O -1.33 3.05 0.85", "O -3.24 0.64 0.86", "O -0.75 0.53 3.13", "In -2.19 -0.77 2.16", "O -0.82 2.79 -1.90"], "next_state_found": {"method": "HSE06", "higher_by_eV": {"HSE06": 0.07}, "net_spin_μB": 1, "structure": "One O lies between the sites, with 1 Mo at 1.70 Å, 1 In at 2.28 Å, 1 F at 2.32 Å and 5 O at 2.56 to 2.84 Å. One F lies between the sites, with 3 In at 2.09 to 2.29 Å and 5 O at 2.32 to 2.66 Å. One Mo lies on a 6-fold site of In, with 6 O at 1.70 to 2.20 Å. A 4-fold site of O is empty, 1.35 Å from the O, 1.07 Å from the F and 2.32 Å from the Mo. Its largest moments, in μB, are 0.82 on Mo."}}, {"method": "HSE06", "charge": 0, "stable_for_fermi_levels_eV": [2.56, 2.6], "net_spin_μB": 2, "structure": "One Mo lies on a 6-fold site of In, with 6 O at 1.96 to 2.17 Å and 1 F at 2.07 Å. One F lies between the sites, with 1 Mo at 2.07 Å, 3 In at 2.23 to 2.69 Å and 6 O at 2.33 to 2.71 Å. Those two atoms are 2.07 Å apart. Its largest moments, in μB, are 1.63 on Mo.", "energy_eV": {"HSE06": -164.105}, "of_which_Kumagai_Oba_correction_eV": 0, "nearest_atoms": ["Mo 0.64 -0.71 -0.40", "F -0.64 0.71 0.40", "O -0.63 -0.17 -1.80", "O -0.81 -1.81 0.62", "O 1.57 0.44 1.11", "O 1.87 0.59 -1.56", "O 1.40 -2.07 -1.87", "O 1.84 -2.13 0.71", "In -2.24 1.79 -0.71", "In 0.29 2.05 2.04", "O -1.33 3.04 0.77", "O -3.25 0.65 0.77", "In -2.17 -0.76 2.06", "O -0.76 0.54 3.11"], "next_state_found": {"method": "HSE06", "higher_by_eV": {"HSE06": 0.32}, "net_spin_μB": 2, "structure": "One F lies between the sites, with 1 Mo at 2.03 Å, 3 In at 2.36 Å and 6 O at 2.36 to 2.51 Å. One Mo lies on a 6-fold site of In, with 1 F at 2.03 Å and 6 O at 2.11 to 2.12 Å. Those two atoms are 2.03 Å apart. Its largest moments, in μB, are 1.63 on Mo."}}], "search": {"charges_tried": [-2, -1, 0, 1, 2, 3, 4], "r2SCAN_relaxations_in_the_small_cell": 482, "r2SCAN_relaxations_in_the_main_cell": 43, "HSE06_relaxations": 14}, "host_crystal": {"lattice": "relaxed in r²SCAN", "primitive_cell_Å": ["5.0785 5.0785 5.0785", "5.0785 -5.0785 -5.0785", "-5.0785 5.0785 -5.0785"], "atoms_Å": ["In 0.0000 0.0000 0.0000", "In 0.0000 5.0785 0.0000", "In 0.0000 0.0000 -5.0785", "In 5.0785 0.0000 0.0000", "In -2.1945 5.0785 -2.5393", "In 7.2731 0.0000 -2.5393", "In 2.1945 0.0000 -2.5393", "In 2.8840 5.0785 -2.5393", "In 2.5393 2.8840 0.0000", "In 2.5393 2.1945 -5.0785", "In 7.6178 2.1945 0.0000", "In -2.5393 2.8840 -5.0785", "In 0.0000 2.5393 -7.2731", "In 5.0785 2.5393 2.1945", "In 5.0785 2.5393 -2.8840", "In 0.0000 2.5393 -2.1945", "O 0.9685 1.4232 -3.7361", "O 4.1100 3.6553 -1.3424", "O -0.9685 3.6553 -3.7361", "O 6.0471 1.4232 -1.3424", "O 0.9685 8.7339 -1.3424", "O 4.1100 -3.6553 -3.7361", "O -0.9685 6.5017 -1.3424", "O 6.0471 -1.4232 -3.7361", "O 1.3424 6.0471 -3.6553", "O 3.7361 -0.9685 -1.4232", "O 1.3424 4.1100 -1.4232", "O 3.7361 0.9685 -3.6553", "O 3.7361 6.0471 3.6553", "O 1.3424 -0.9685 -8.7339", "O 3.7361 4.1100 1.4232", "O 1.3424 0.9685 -6.5017", "O 1.4232 6.4210 0.9685", "O 3.6553 -1.3424 -6.0471", "O 3.6553 6.4210 -0.9685", "O 1.4232 -1.3424 -4.1100", "O 3.6553 3.7361 -4.1100", "O 1.4232 1.3424 -0.9685", "O 1.4232 3.7361 -6.0471", "O 3.6553 1.3424 0.9685"], "static_permittivity_in_r2SCAN_xx_yy_zz": [10.5, 10.5, 10.5], "supercells": {"small": {"atoms": 80, "nearest_image_Å": 10.2}, "main": {"atoms": 160, "nearest_image_Å": 14.4, "matrix": [[-1, 1, 0], [-1, -1, -2], [-1, -2, -1]], "k_point": [-0.02, 0.52, -0.25]}, "large": {"atoms": 320, "nearest_image_Å": 17.6}}}, "notes_on_the_results": {"notes_with_values_in_HSE06_unless_they_name_another_method": ["Mo_In–F_i(+2) was, in HSE06, 0.11 eV lower with its parts further apart, which isn't counted.", "Mo_In–F_i(+4) has a state in which atoms of the host have joined or left their sites to take the further holes, which isn't counted. It would lie under the less positive charges for a Fermi level below 0.16 eV.", "F_i(+1) is metastable: in r²SCAN the same atoms are 1.06 eV lower as another defect, which isn't counted and wasn't itself searched. There: One O lies between the sites, with 1 O at 1.49 Å and 2 In at 2.11 to 2.16 Å. One F lies on a 4-fold site of O, with 4 In at 2.28 to 2.37 Å and 6 O at 2.54 to 2.93 Å. Those two atoms are 2.54 Å apart. Of the host's other atoms, these have drawn apart: O–In from 2.21 to 2.96 Å.", "In r²SCAN, at some Fermi levels, the atoms of F_i are lower as another defect of charge +1, which isn't counted. There: One O lies between the sites, with 1 O at 1.49 Å and 2 In at 2.11 to 2.16 Å. One F lies on a 4-fold site of O, with 4 In at 2.28 to 2.37 Å and 6 O at 2.54 to 2.93 Å. Those two atoms are 2.54 Å apart. Of the host's other atoms, these have drawn apart: O–In from 2.21 to 2.96 Å.", "In HSE06 the host traps a hole by itself, 0.11 eV from the band's edge, so a further one that a defect holds no more than 0.05 eV deeper isn't counted."]}, "run_times": ["search of many r²SCAN relaxations, four at a time, in the small cell, 12 runs (80 to 81 atoms): 680 to 3,240 s each on 16 vCPUs (AMD EPYC, Intel Xeon).", "r²SCAN relaxation, in the main cell, 44 runs: 64 to 930 s each on 8 vCPUs (AMD EPYC, Intel Xeon).", "HSE06 band edges, in the primitive cell (40 atoms): 15 s on 32 vCPUs (AMD EPYC).", "r²SCAN band edges, in the primitive cell, 2 runs (40 atoms): 7 to 12 s each on 32 vCPUs (AMD EPYC).", "HSE06 relaxation, in the main cell, 15 runs: 6 to 25 s each on one H100.", "r²SCAN relaxation, in the large cell: 54 s on 32 vCPUs (AMD EPYC).", "r²SCAN relaxation, in the large cell, 4 runs: 7 to 14 s each on one H100.", "PBE0 relaxation, in the main cell, 5 runs: 7 to 11 s each on one H100.", "PBE0 band edges, in the primitive cell (40 atoms): 12 s on 32 vCPUs (AMD EPYC)."]}